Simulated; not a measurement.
{"formula": "La4CoSnSb", "space_group": "Cmcm", "property": "magnetic ground state among collinear orders", "method": {"name": "r²SCAN", "program": "dft", "known_error": "On metals of V to Ni other than oxides and halides in our tests, it told rightly whether a magnet has a net moment or is an antiferromagnet in 82 of 96, made strong magnets' net moments 14% too large on average, and gave moments to 13 of 22 that have no magnetic order. Its competing phases and elements may have used any of our builds. Put on one zero, their energies agreed within 0.13 meV per atom in nine of ten, but about one magnetic run in fifty ended in another state."}, "notes": ["The values leave out spin–orbit coupling.", "r²SCAN puts the magnetic metals Cr, Fe and Co too low in energy beside many of their compounds, so one that has been made can seem unstable, most of all where that element is among its competing phases."], "values": {"magnetic_order": "none", "kind_of_order_is_decided_in_this_method": true, "net_moment_μB_per_formula_unit": 0.0}, "structure": {"cell": {"a": 7.057, "b": 17.707, "c": 7.064}, "sites": [["La", "4c", 0, 0.0756, 0.25], ["La", "4c", 0, 0.4218, 0.25], ["La", "8d", 0.25, 0.25, 0], ["Co", "4c", 0, 0.251, 0.25], ["Sn", "4c", 0, 0.8908, 0.25], ["Sb", "4c", 0, 0.6089, 0.25]], "relaxed_in": "r²SCAN", "starting_structure": "a calculated one from the Alexandria database"}, "ground_state": {"method": "r²SCAN", "program": "dft", "energy_above_hull_meV_per_atom": 28}, "notes_on_the_results": {"notes": ["No lower state came from starting with parallel or opposed spins."]}}